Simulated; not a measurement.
{"formula": "Ca3RhCu3", "space_group": "C2/m", "property": "electric field gradients and quadrupole couplings", "method": {"name": "r²SCAN", "program": "dft", "known_error": "In our tests on 74 crystals, 83 quadrupole couplings of various elements lay typically 10% from the measured ones, and within 25% four times in five, though small ones can be far off."}, "notes": ["The gradients are for atoms at rest. Vzz is the tensor's principal value of largest size. A coupling is the size of eQVzz/h, for the isotope's tabulated quadrupole moment Q (Stone, IAEA, INDC(NDS)-0833, 2021). A site's number counts its element's sites in the structure's order."], "caution": "Some of these results are doubtful; see the notes after them.", "values": {"sites": {"Ca1": {"Vzz_1e21_V_per_m2": -1.37, "asymmetry": 0.89, "isotope": "43Ca", "quadrupole_coupling_size_MHz": 1.35, "highest_NQR_line_MHz": 0.265}, "Ca2": {"Vzz_1e21_V_per_m2": -1.02, "asymmetry": 0.75, "isotope": "43Ca", "quadrupole_coupling_size_MHz": 1.0, "highest_NQR_line_MHz": 0.202}, "Ca3": {"Vzz_1e21_V_per_m2": 1.49, "asymmetry": 0.21, "isotope": "43Ca", "quadrupole_coupling_size_MHz": 1.47, "highest_NQR_line_MHz": 0.314}, "Rh": {"Vzz_1e21_V_per_m2": -3.18, "asymmetry": 0.46}, "Cu1": {"Vzz_1e21_V_per_m2": 1.38, "asymmetry": 0.39, "Vzz_axis": "at 59° to its shortest bond (to Rh)", "isotope": "63Cu", "quadrupole_coupling_size_MHz": 7.32, "highest_NQR_line_MHz": 3.75}, "Cu2": {"Vzz_1e21_V_per_m2": -2.65, "asymmetry": 0.81, "Vzz_axis": "at 38° to its shortest bond (to Cu)", "isotope": "63Cu", "quadrupole_coupling_size_MHz": 14.1, "highest_NQR_line_MHz": 7.79}, "Cu3": {"Vzz_1e21_V_per_m2": -3.95, "asymmetry": 0.69, "Vzz_axis": "towards a neighbouring Rh", "isotope": "63Cu", "quadrupole_coupling_size_MHz": 21.0, "highest_NQR_line_MHz": 11.3}}}, "structure": {"cell": {"a": 10.287, "b": 4.252, "c": 14.503, "beta": 110.19}, "sites": [["Ca", "4i", 0.044, 0, 0.3915], ["Ca", "4i", 0.1056, 0, 0.9207], ["Ca", "4i", 0.2614, 0, 0.242], ["Rh", "4i", 0.2546, 0, 0.6089], ["Cu", "4i", 0.3667, 0, 0.4622], ["Cu", "4i", 0.4056, 0, 0.923], ["Cu", "4i", 0.4435, 0, 0.768]], "relaxed_in": "r²SCAN", "starting_structure": "a calculated one from the Alexandria database"}, "ground_state": {"method": "r²SCAN", "program": "dft", "energy_above_hull_meV_per_atom": 72, "magnetic_order": "none"}, "notes_on_the_results": {"notes": ["By Löwdin's projections, Cu1's d orbitals hold 9.75 electrons, and dxy + dx²−y² − (dxz + dyz)/2 − dz² is +0.01, with z along the axis of Vzz; Cu2's d orbitals hold 9.79 electrons, and dxy + dx²−y² − (dxz + dyz)/2 − dz² is 0.00, with z along the axis of Vzz; Cu3's d orbitals hold 9.77 electrons, and dxy + dx²−y² − (dxz + dyz)/2 − dz² is +0.03, with z along the axis of Vzz. These counts move charge from anions to cations, so they compare only between sites with like neighbours, and to about 0.03 electron. A positive imbalance makes Vzz more positive, but uneven p orbitals, which aren't counted, often outweigh it.", "At Ca1, Ca2, Ca3 and Rh, a coarser mesh of k-points may change the gradient by up to a quarter, or by 0.04 × 10²¹ V/m² where it is small.", "Where the asymmetry is near 1, Vzz's sign and axis say little."]}, "run_times": {"this_property": ["r²SCAN single point with electric field gradients, 2 runs (14 atoms): 38 s (288 k-points) and 50 s (735 k-points) on 16 vCPUs (Intel Xeon).", "r²SCAN single point (14 atoms, 288 k-points): 64 s on 16 vCPUs (Intel Xeon).", "Together these used 41 vCPU-minutes."]}}